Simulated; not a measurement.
{"formula": "CsPaSe2", "space_group": "P2_1/m", "property": "band gap", "method": {"name": "HSE06, without phonons or spin–orbit coupling", "program": "dft", "known_error": "We have no test on such magnets, and in our tests on four magnetic dioxides of actinides HSE06 missed the measured gap by 0.3 eV on average."}, "notes": ["The least direct gap is taken within one spin.", "HSE06 with spin–orbit coupling isn't set up here for magnets.", "Spin–orbit coupling, which is left out, splits a partly filled f shell, and may change this gap markedly.", "Coordinates of k are in the reciprocal axes of the conventional cell.", "The remaining notes are on the crystal's structure and ground state.", "Few compounds of Pa have been made, so a missing competing phase is likelier than usual.", "A partly filled 5f shell has several states in r²SCAN, and a calculation can end in one that is up to 0.1 eV per atom above the lowest, with another gap and another ranking of the magnetic orders. An order of the 5f electrons can distort a crystal far more here than it really does: in our tests it strained a cubic one by 3.5%.", "r²SCAN puts the filled 5f levels of protactinium too high and the empty ones too low, which can close a gap, and then makes its magnetic order unreliable.", "r²SCAN+rVV10 can give a metal moments that are too large, or that the real one lacks, and can choose the wrong order."], "caution": "The crystal's structure or ground state is in some doubt; see the notes after the results.", "values": {"band_gap_eV": 0.34, "gap_type": "between opposite spins", "valence_top_at": "zone-boundary point k = (0, 0, 0.5)", "conduction_bottom_at": "Γ", "least_direct_gap_eV": 0.78, "least_direct_gap_at": "zone-boundary point k = (0.5, 0, −0.5)", "band_gap_with_spin_orbit_eV": null}, "structure": {"cell": {"a": 7.127, "b": 4.095, "c": 8.803, "beta": 90.4}, "sites": [["Cs", "2e", 0.2346, 0.25, 0.4903], ["Pa", "2e", 0.2783, 0.25, 0.9956], ["Se", "2e", 0.5874, 0.25, 0.2159], ["Se", "2e", 0.9187, 0.25, 0.8233]], "relaxed_in": "r²SCAN+rVV10", "starting_structure": "a calculated one, made by putting other elements into a structure from the Materials Project or the Crystallography Open Database and relaxing it with the learned potential PET-OMat"}, "ground_state": {"method": "r²SCAN+rVV10", "program": "dft", "energy_above_hull_meV_per_atom": 55, "band_gap_eV": 0.0, "band_gap_with_spin_orbit_eV": 0.0, "magnetic_order": "ferromagnetic", "kind_of_order_is_decided_in_this_method": false}, "notes_on_the_results": {"notes": ["The valence top is in the majority spin, and the conduction bottom in the other.", "The remaining notes are on the crystal's structure and ground state.", "The crystal's relaxation began in space group P-3m1 with 4 atoms in the primitive cell, and didn't keep that symmetry.", "The ground state's moments on protactinium are the spins alone, without the orbital moments that spin–orbit coupling brings. The real moments on protactinium, and their order, may be quite different, or they may vanish.", "The magnetic order is undecided, since an order that lay near or below parallel spins in rougher runs has no final run on this structure."]}, "run_times": {"this_property": ["HSE06 single point with band energies, 2 runs (8 atoms, 72 k-points, spin-polarised): 8.1 min (bands at 5 k-points) and 9.6 min (bands at 7 k-points) on 16 vCPUs (Intel Xeon).", "HSE06 single point with band energies (8 atoms, 72 k-points, bands at 7 k-points, spin-polarised): 10 min on 32 vCPUs (Intel Xeon).", "PBEsol+U single point, 2 runs (8 atoms, 12 k-points, spin-polarised): 21 s to 2.9 min each on 4 vCPUs (Intel Xeon).", "PBEsol+U search for the lowest filling of the orbitals (8 atoms, 12 k-points, spin-polarised, light settings): 3.7 min on 4 vCPUs (Intel Xeon).", "Together these used 11 vCPU-hours."]}}